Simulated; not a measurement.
{"formula": "Rb2CuBr2Cl2", "space_group": "Cmce", "property": "relaxed structure and formation energy", "method": {"name": "r²SCAN+rVV10", "program": "dft", "known_error": "On compounds with a large volume per atom in our tests, it missed measured formation enthalpies by 0.06 eV per atom and volumes by 1.7% on average. Its competing phases and elements may have used any of our builds. Put on one zero, their energies agreed within 0.13 meV per atom in nine of ten, but about one magnetic run in fifty ended in another state."}, "notes": ["A learned potential took the relaxation's first steps, and DFT finished it. No distortion of lower symmetry was looked for, except any that an order of spins or orbitals brings, so the crystal may be unstable against one.", "The hull is built from a list of measured and predicted phases of these elements, in the same method. Most of those were relaxed by a learned potential and then loosely by DFT, which in a few left the potential's cell as it was.", "In our tests the cohesive energies of 22 transition metals missed by 0.4 eV per atom on average, and a compound carries its elements' errors in proportion.", "The formation energy is relative to bcc Rb, fcc Cu, solid Br₂ and Cl₂ molecules.", "Our list of phases has no other structure of this formula, so none was compared.", "Its gap is called direct or indirect in the zone of the magnetic cell, which is twice as large as the crystal's primitive cell and folds its bands.", "Without a U, the gap in r²SCAN+rVV10 of a compound with moments on an open d shell can be several times too narrow.", "r²SCAN+rVV10 can choose the wrong magnetic order, or give one to a crystal that really has none."], "caution": "Some of these results are doubtful; see the notes after them.", "values": {"formation_energy_eV_per_atom": -1.53, "energy_above_hull_meV_per_atom": 0, "cohesive_energy_eV_per_atom": 3.16, "band_gap_eV": 0.75, "gap_is_direct": false, "least_direct_gap_eV": 0.82, "density_g_per_cm3": 3.75, "volume_Å3_per_atom": 29.41, "magnetic_order": "antiferromagnetic", "kind_of_order_is_decided_in_this_method": false, "net_moment_μB_per_formula_unit": 0.0, "dimensions_of_bonding": 3, "is_polar": false, "nearest_neighbours_Å": {"Cu–Cl": 2.26, "Cu–Br": 2.53, "Rb–Cl": 3.34}, "neighbours": {"Rb": "4 Cl at 3.34 Å and 5 Br (1 at 3.42, 2 at 3.57 and 2 at 3.58 Å)", "Cu": "4 Cl (2 at 2.26 and 2 at 2.77 Å) and 2 Br at 2.53 Å [CuCl₄Br₂ octahedron, uneven bonds]", "Br": "1 Cu at 2.53 Å and 5 Rb (1 at 3.42, 2 at 3.57 and 2 at 3.58 Å)", "Cl": "2 Cu at 2.26 and 2.77 Å (180° apart) and 4 Rb at 3.34 Å"}, "lowest_mixture_of_other_formulas": [{"formula": "Rb2CuBrCl3", "space_group": "Aea2", "share_of_atoms": 0.667, "formation_energy_eV_per_atom": -1.61, "structure_is_from": "the Materials Project"}, {"formula": "RbCuBr3", "space_group": "I4/mcm", "share_of_atoms": 0.238, "formation_energy_eV_per_atom": -1.071, "structure_is_from": "OQMD"}, {"formula": "RbBr", "space_group": "Pm-3m", "share_of_atoms": 0.095, "formation_energy_eV_per_atom": -1.985, "structure_is_from": "the Materials Project"}], "energy_above_that_mixture_meV_per_atom": -13}, "measured": ["Measured at an unlisted temperature: a = 16.252 Å, b = 7.242 Å and c = 7.260 Å (Witteveen et al., Materials Research Bulletin 9, 345, 1974; COD 1528216). The relaxed volume is 3.6% smaller. In the measured cell, the relaxed fractional coordinates put every atom within 0.04 Å of its measured place.", "Measured: optical gap 1.88 eV (powder, called the band gap by the source).", "Measured: volume 30.52 Å³/atom (diffraction)."], "structure": {"cell": {"a": 16.258, "b": 7.117, "c": 7.117}, "sites": [["Rb", "8d", 0.3657, 0, 0], ["Cu", "4a", 0, 0, 0], ["Br", "8d", 0.1555, 0, 0], ["Cl", "8f", 0, 0.2244, 0.2244]], "relaxed_in": "r²SCAN+rVV10", "before_relaxation": {"source": "a measured one from the Crystallography Open Database", "space_group": "Cmce", "cell": {"a": 16.252, "b": 7.242, "c": 7.26}, "sites": [["Rb", "8d", 0.3672, 0, 0], ["Cu", "4a", 0, 0, 0], ["Br", "8d", 0.1555, 0, 0], ["Cl", "8f", 0, 0.221, 0.221]]}}, "notes_on_the_results": {"notes": ["Through its 2 Br and 4 Cl, Cu shares corners with 4 Cu (Cu–Cl–Cu 180°). That count leaves out Rb.", "The RbBr in the mixture lies 3 meV per atom below its usual form, which is in space group Fm-3m (COD 9009737).", "The relaxed crystal is itself among the listed phases, one from the Materials Project, and the Materials Project or the COD lists a sample in its space group.", "The magnetic order is undecided, since the lowest states are too close to rank with confidence.", "The gap depends on the order: in r²SCAN+rVV10 and on the same k-points, another state, with a net moment of 1.0 μB per formula unit, has a gap that is 0.06 eV narrower."]}, "run_times": {"relaxation_and_ground_state": ["r²SCAN+rVV10 single point, 5 runs (14 atoms): from 10 s (36 k-points, light settings) to 27 s (36 k-points, spin-polarised) on 4 vCPUs (AMD EPYC), summing to 96 s.", "r²SCAN+rVV10 single point, 12 runs (spin-polarised): from 8 s (14 atoms, 4×4×4 k-mesh, light settings) to 41 s (56 atoms, 16 k-points, light settings) on 16 vCPUs (AMD EPYC), summing to 3.3 min.", "r²SCAN+rVV10 relaxation (14 atoms, 48 k-points, spin-polarised, 5 steps): 13 s on 16 vCPUs (AMD EPYC).", "r²SCAN+rVV10 single point with band energies, 2 runs (28 atoms, 60 k-points, spin-polarised): 35 s (bands at 33 k-points) and 79 s (bands at 71 k-points) on 16 vCPUs (AMD EPYC).", "Together these used 94 vCPU-minutes."]}}